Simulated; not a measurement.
{"formula": "Rb3PaSn2Te6", "space_group": "C2/m", "property": "electric field gradients and quadrupole couplings", "method": {"name": "r²SCAN+rVV10", "program": "dft", "known_error": "In our tests on 74 crystals, 83 quadrupole couplings of various elements lay typically 10% from the measured ones, and within 25% four times in five, though small ones can be far off."}, "notes": ["The gradients are for atoms at rest. Vzz is the tensor's principal value of largest size. A coupling is the size of eQVzz/h, for the isotope's tabulated quadrupole moment Q (Stone, IAEA, INDC(NDS)-0833, 2021). A site's number counts its element's sites in the structure's order. The gradients are calculated with harder PAW data than usual, which can change the gradients at elements other than Pa by about a tenth.", "Spin–orbit coupling is left out, which can move the gradients at and beside Pa, Sn and Te. In our tests it moved some heavy elements' by next to nothing, and Bi's in Bi₂Se₃ by over half.", "The remaining notes are on the crystal's structure and ground state.", "Few compounds of Pa have been made, so a missing competing phase is likelier than usual.", "Without spin–orbit coupling, a narrow gap in r²SCAN+rVV10 of a compound of Sb, Te, Hg or Tl can be too wide as well as too narrow.", "With spin–orbit coupling a gap in r²SCAN+rVV10 is usually too narrow, so it needn't be nearer the real one than the gap without."], "values": {"sites": {"Rb1": {"Vzz_1e21_V_per_m2": -3.39, "asymmetry": 0.1, "isotope": "87Rb", "quadrupole_coupling_size_MHz": 10.9, "highest_NQR_line_MHz": 5.48}, "Rb2": {"Vzz_1e21_V_per_m2": -3.08, "asymmetry": 0.0, "isotope": "87Rb", "quadrupole_coupling_size_MHz": 9.96, "highest_NQR_line_MHz": 4.98}, "Pa": {"Vzz_1e21_V_per_m2": 11.7, "asymmetry": 0.1, "Vzz_axis": "at 57° to its shortest bond (to Te)"}, "Sn": {"Vzz_1e21_V_per_m2": -1.96, "asymmetry": 0.12}, "Te1": {"Vzz_1e21_V_per_m2": -14.2, "asymmetry": 0.09}, "Te2": {"Vzz_1e21_V_per_m2": -13.8, "asymmetry": 0.04}}}, "structure": {"cell": {"a": 7.99, "b": 13.821, "c": 8.671, "beta": 107.8}, "sites": [["Rb", "2a", 0, 0, 0], ["Rb", "4g", 0, 0.3262, 0], ["Pa", "2d", 0, 0.5, 0.5], ["Sn", "4h", 0, 0.1653, 0.5], ["Te", "4i", 0.2504, 0, 0.7015], ["Te", "8j", 0.2247, 0.3411, 0.6985]], "relaxed_in": "r²SCAN+rVV10", "starting_structure": "a calculated one from the Alexandria database"}, "ground_state": {"method": "r²SCAN+rVV10", "program": "dft", "energy_above_hull_meV_per_atom": 0, "magnetic_order": "none"}, "run_times": {"this_property": ["r²SCAN+rVV10 single point with electric field gradients (12 atoms, 100 k-points, 800 eV cutoff): 37 s on 16 vCPUs (AMD EPYC)."]}}